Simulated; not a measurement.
{"formula": "Na2Cd(SeO4)2·2H2O", "space_group": "P2_1/c", "property": "electric field gradients and quadrupole couplings", "method": {"name": "r²SCAN", "program": "dft", "known_error": "In our tests on 74 crystals, 83 quadrupole couplings of various elements lay typically 10% from the measured ones, and within 25% four times in five, though small ones can be far off."}, "notes": ["The gradients are for atoms at rest. Vzz is the tensor's principal value of largest size. A coupling is the size of eQVzz/h, for the isotope's tabulated quadrupole moment Q (Stone, IAEA, INDC(NDS)-0833, 2021). A site's number counts its element's sites in the structure's order.", "Our tests had no ²H. Where water or a CH₃, NH₃ or NH₄ group turns, a measured coupling is an average, and can be far smaller.", "The remaining notes are on the crystal's structure and ground state.", "The gap in r²SCAN is typically 20 to 30% too narrow, by our tests."], "structure": {"cell": {"a": 5.96, "b": 13.264, "c": 5.804, "beta": 106.1}, "sites": [["Na", "4e", 0.422, 0.1221, 0.7565], ["Cd", "2a", 0, 0, 0], ["H", "4e", 0.1015, 0.2097, -0.003], ["H", "4e", 0.3129, 0.16, 0.182], ["Se", "4e", 0.2369, 0.6188, 0.0719], ["O", "4e", 0.023, 0.1694, 0.4908], ["O", "4e", 0.1966, 0.1476, 0.0271], ["O", "4e", 0.2553, 0.5397, 0.8564], ["O", "4e", 0.2905, 0.5541, 0.3261], ["O", "4e", 0.4461, 0.7019, 0.0902]], "relaxed_in": "r²SCAN", "starting_structure": "a measured one from the Crystallography Open Database"}, "values": {"sites": {"Na": {"Vzz_1e21_V_per_m2": -0.92, "asymmetry": 0.46, "Vzz_axis": "towards a neighbouring O", "isotope": "23Na", "quadrupole_coupling_size_MHz": 2.31, "highest_NQR_line_MHz": 1.19}, "Cd": {"Vzz_1e21_V_per_m2": 4.21, "asymmetry": 0.77}, "H1": {"Vzz_1e21_V_per_m2": 3.15, "asymmetry": 0.13, "isotope": "2H", "quadrupole_coupling_size_MHz": 0.218, "highest_NQR_line_MHz": 0.171}, "H2": {"Vzz_1e21_V_per_m2": 3.25, "asymmetry": 0.14, "isotope": "2H", "quadrupole_coupling_size_MHz": 0.224, "highest_NQR_line_MHz": 0.176}, "Se": {"Vzz_1e21_V_per_m2": -2.03, "asymmetry": 0.57}, "O1": {"Vzz_1e21_V_per_m2": 17.6, "asymmetry": 0.12, "isotope": "17O", "quadrupole_coupling_size_MHz": 10.9, "highest_NQR_line_MHz": 3.26}, "O2": {"Vzz_1e21_V_per_m2": -12.4, "asymmetry": 0.72, "isotope": "17O", "quadrupole_coupling_size_MHz": 7.66, "highest_NQR_line_MHz": 2.12}, "O3": {"Vzz_1e21_V_per_m2": 17.0, "asymmetry": 0.12, "isotope": "17O", "quadrupole_coupling_size_MHz": 10.5, "highest_NQR_line_MHz": 3.15}, "O4": {"Vzz_1e21_V_per_m2": 17.0, "asymmetry": 0.1, "isotope": "17O", "quadrupole_coupling_size_MHz": 10.5, "highest_NQR_line_MHz": 3.16}, "O5": {"Vzz_1e21_V_per_m2": 17.3, "asymmetry": 0.1, "isotope": "17O", "quadrupole_coupling_size_MHz": 10.7, "highest_NQR_line_MHz": 3.21}}}, "ground_state": {"method": "r²SCAN", "program": "dft", "energy_above_hull_meV_per_atom": 0, "magnetic_order": "none"}, "run_times": {"this_property": ["r²SCAN single point with electric field gradients (38 atoms, 96 k-points): 19 s on 16 vCPUs (AMD EPYC)."]}}